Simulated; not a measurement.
{"formula": "SeS", "space_group": "C2", "property": "orbital make-up of the electronic states", "method": {"name": "r²SCAN+rVV10, with Löwdin's projections of the states", "program": "our DFT code", "known_error": "In our tests on 61 crystals, our DFT code and VASP agreed within 0.05 eV on a centre and 1 point on a share nine times in ten, but another choice of orbitals often changes a share by 10 to 60% of itself, and typically moves a centre by 0.1 eV, or by 0.3 for an early metal's d and 0.7 for a metal's p."}, "notes": ["Our DFT code projects the states on free atoms' orbitals, made orthogonal by Löwdin's method, and our own script averages over energy, so counts and shares are approximate.", "A shell's centre is the mean energy of the middle 80% of its filled states, over all its element's atoms, and its marks are the means around their 10% and 90% points. Its count includes its share of the bonds, so a formally empty shell has one too.", "Energies are from the valence-band top, and states are counted down to −17 eV. A shell may have gaps between its marks, so its centre is a mean and needn't be a level. Weight in a distant band can pull a mark far out, and the centre too.", "The shares of the highest filled and the lowest empty state are means over any states that are degenerate with them. Those within 0.3 eV can differ, since a flatter band nearby can outweigh that state.", "The rest of the states lies in shells that aren't named, such as most elements' outer s, or in no orbital, as between the atoms.", "These states are calculated without spin–orbit coupling, which would split Se 4p.", "The remaining notes are on the crystal's structure and ground state.", "The gap in r²SCAN+rVV10 is typically 20 to 30% too narrow, by our tests."], "structure": {"cell": {"a": 5.407, "b": 8.288, "c": 4.858, "beta": 94.71}, "sites": [["Se", "4c", 0.1917, 0, 0.4232], ["S", "4c", 0.171, 0.7974, 0.0883]], "relaxed_in": "r²SCAN+rVV10", "starting_structure": "a calculated one from the Alexandria database"}, "values": {"filled_shells": {"Se 4p": {"electrons_per_atom": 4.0, "centre_eV": -2.89, "lower_mark_eV": -7.8, "upper_mark_eV": -0.5}, "S 3p": {"electrons_per_atom": 4.1, "centre_eV": -3.5, "lower_mark_eV": -8.8, "upper_mark_eV": -0.6}}, "shares_within_0.3_eV_of_the_valence_band_top_percent": {"Se 4p": 55, "S 3p": 42, "the rest": 3}, "shares_within_0.3_eV_of_the_conduction_band_bottom_percent": {"Se 4p": 51, "S 3p": 34, "the rest": 15}, "shares_of_the_highest_filled_state_percent": {"Se 4p": 56, "S 3p": 41, "the rest": 3}, "shares_of_the_lowest_empty_state_percent": {"Se 4p": 48, "S 3p": 37, "the rest": 15}}, "ground_state": {"method": "r²SCAN+rVV10", "program": "our DFT code", "energy_above_hull_meV_per_atom": 46, "magnetic_order": "none"}, "run_times": {"this_property": ["Our DFT code, r²SCAN+rVV10 single point with density of states (4 atoms, 180 k-points, 12×12×12 k-mesh for the density of states): 13 s on 16 vCPUs (AMD EPYC)."]}}